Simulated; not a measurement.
{"formula": "Li3Zn2SbO6", "space_group": "C2/m", "property": "band gap", "method": {"name": "HSE06, without phonons or spin–orbit coupling, but for the values that name the coupling", "program": "dft"}, "notes": ["HSE06's band edges were sought on its k-mesh, at points where the ground state's bands lie at or near their edges, and where its own levels pointed to a narrower gap. So a place that symmetry doesn't fix is usually taken from those bands, and is only rough.", "The change that spin–orbit coupling makes to the gap is from HSE06 made self-consistent with it.", "Coordinates of k are in the reciprocal axes of the conventional cell."], "values": {"band_gap_eV": 4.55, "gap_type": "indirect", "valence_top_at": "near k = (0.37, 0.01, −0.62)", "conduction_bottom_at": "Γ", "least_direct_gap_eV": 4.71, "least_direct_gap_at": "Γ", "band_gap_with_spin_orbit_eV": 4.55, "least_direct_gap_with_spin_orbit_eV": 4.72}, "structure": {"cell": {"a": 5.246, "b": 9.035, "c": 5.181, "beta": 110.21}, "sites": [["Li", "2a", 0, 0, 0], ["Li", "4g", 0, 0.329, 0], ["Zn", "4h", 0, 0.1664, 0.5], ["Sb", "2d", 0, 0.5, 0.5], ["O", "4i", 0.263, 0, 0.7284], ["O", "8j", 0.235, 0.3425, 0.7356]], "relaxed_in": "r²SCAN", "starting_structure": "a calculated one from the Materials Project"}, "ground_state": {"method": "r²SCAN", "program": "dft", "energy_above_hull_meV_per_atom": 13, "band_gap_eV": 3.38, "band_gap_with_spin_orbit_eV": 3.38, "magnetic_order": "none"}, "notes_on_the_results": {"on_the_method": {"known_error": "In our tests on crystals other than halides to which it gave 4 to 6 eV, HSE06 missed 14 measured band gaps by 0.4 eV on average, nearly always too narrow, and 28 edges of absorption by as much, either way."}}, "run_times": {"this_property": ["HSE06 single point with band energies, 2 runs (12 atoms): 11 s (36 k-points, bands at 1 k-point) and 15 s (40 k-points, bands at 4 k-points) on 16 vCPUs (AMD EPYC).", "HSE06+SOC single point with band energies (12 atoms, 36 k-points, bands at 1 k-point): 68 s on 16 vCPUs (AMD EPYC).", "Together these used 25 vCPU-minutes."]}}